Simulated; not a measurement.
{"formula": "InSe", "space_group": "R3m", "property": "dielectric response", "method": {"name": "r²SCAN perturbation theory for the field, and r²SCAN+rVV10 finite displacements for the vibrations, at 0 K", "program": "dft", "known_error": "In our tests against measurements, in r²SCAN, electronic permittivities of main-group and closed-shell compounds were typically 4% too high (65 crystals), and static ones under 20 were 4% off (85, mostly measured at room temperature)."}, "notes": ["In our tests on crystals that have gaps under 1.5 eV and no Pb or Bi, the electronic permittivity was up to 40% off.", "The indices and the reflectance, at normal incidence, hold well below the gap and above the vibrations, and the polarisability is by Clausius and Mossotti's relation. A single permittivity is a mean over directions, and the single index and the reflectance follow from the mean electronic permittivity. The principal indices are listed lowest first, and the birefringence is their spread.", "Tensors have x along a and y in the plane of a and b, and a Born tensor is that of the atom at its site's listed position, with a row for each direction of the field. An element's sites are numbered in the structure's order.", "The listed frequencies are harmonic, at Γ and transverse, with each degenerate set given once. Stability away from Γ wasn't calculated.", "The static permittivity is for a cell that keeps its shape, so it leaves out any part from a piezoelectric strain."], "caution": "The crystal's structure or ground state is in some doubt; see the notes after the results.", "structure": {"cell": {"a": 4.019, "c": 25.252}, "sites": [["In", "3a", 0, 0, 0], ["In", "3a", 0, 0, 0.1103], ["Se", "3a", 0, 0, 0.2832], ["Se", "3a", 0, 0, 0.4938]], "relaxed_in": "r²SCAN+rVV10", "starting_structure": "a calculated one from the Materials Project"}, "values": {"static_permittivity": 9.68, "electronic_permittivity": 7.23, "ionic_permittivity": 2.44, "refractive_index": 2.69, "principal_refractive_indices": [2.645, 2.711, 2.711], "birefringence": 0.066, "reflectance_below_the_gap": 0.21, "electronic_polarisability_Å3_per_formula_unit": 9.49, "static_permittivity_tensor": [[10.7, 0, 0], [0, 10.7, 0], [0, 0, 7.66]], "electronic_permittivity_tensor": [[7.35, 0, 0], [0, 7.35, 0], [0, 0, 7.0]], "born_charges_e": [{"site": "In1", "mean": 2.0, "tensor": [[2.42, 0, 0], [0, 2.42, 0], [0, 0, 1.15]]}, {"site": "In2", "mean": 1.99, "tensor": [[2.39, 0, 0], [0, 2.39, 0], [0, 0, 1.18]]}, {"site": "Se1", "mean": -1.98, "tensor": [[-2.39, 0, 0], [0, -2.39, 0], [0, 0, -1.14]]}, {"site": "Se2", "mean": -2.01, "tensor": [[-2.42, 0, 0], [0, -2.42, 0], [0, 0, -1.19]]}], "infrared_active_frequencies_cm-1": [40, 114, 174, 176, 191, 228], "permittivity_that_each_adds": [0.0, 0.0, 0.15, 2.07, 0.22, 0.0], "other_optical_frequencies_cm-1": [], "highest_polar_longitudinal_frequency_cm-1": 228}, "measured": ["Measured: electronic permittivity 7 (layered, along c, reflectivity).", "Measured: electronic permittivity 7.4 (in the basal plane).", "Measured: highest zone-centre phonon 227 cm⁻¹ (gamma (layered), Raman).", "Measured: highest zone-centre phonon 225 cm⁻¹ (γ (3R), single crystal, A1 nonpolar mode, Raman scattering).", "Measured: static permittivity 10.3 (layered, in the basal plane, reflectivity).", "Measured: static permittivity 7.8 (along c).", "Measured: static permittivity 10.9 (in the basal plane)."], "ground_state": {"method": "r²SCAN+rVV10", "program": "dft", "energy_above_hull_meV_per_atom": 0, "magnetic_order": "none"}, "notes_on_the_results": {"notes": ["Of the 2.44 that the ions add to the mean permittivity, 2.07 comes from the vibration at 176 cm⁻¹ (kinetic energy 60% Se and 40% In) and 0.22 from that at 191 cm⁻¹ (59% Se and 41% In). The lowest vibration that adds 0.1 or more is at 174 cm⁻¹ (63% Se and 37% In), and adds 0.15. The polar vibrations' mean frequency, weighted by what each adds and taken over inverse squares, is 177 cm⁻¹.", "The lowest optical vibration's kinetic energy is 63% In and 37% Se, and the highest one's 68% In and 32% Se.", "The remaining notes are on the crystal's structure and ground state.", "At its size, the gap in r²SCAN+rVV10 is typically 20 to 40% too narrow, by our tests, and can be under half the real one."]}, "run_times": {"this_property": ["r²SCAN+rVV10 finite-difference Γ-point phonons with their ground state (4 atoms, 242 k-points): 2.0 min on 16 vCPUs (AMD EPYC).", "r²SCAN DFPT permittivity and Born charges with their ground state (4 atoms, 242 k-points, 2,304-point k-mesh for the field's response in a reduced basis): 5.3 min on 16 vCPUs (AMD EPYC).", "Together these used 2.0 vCPU-hours."]}}